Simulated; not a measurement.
{"formula": "Co3Pt", "space_group": "Pmm2", "property": "magnetocrystalline anisotropy and orbital moments", "method": {"name": "r²SCAN with spin–orbit coupling, in the projected form, by second variation, summed by tetrahedra", "program": "dft", "known_error": "On 20 ferromagnetic metals in our tests, given their measured structures and orders, it had the measured easy direction for 16 and the anisotropy constant within a factor of two for 10, but another order can reverse its sign. r²SCAN has no unique form for spins that can tilt. On 60 random magnets with small cells, in the DFT code but with smearing, older PAW data and coarser k-meshes, the spin–orbit part in its multicollinear form, which we trust less, differed from the projected form's by a median of 21%, and had the other sign for 6. In the projected form, second variation came within 10% of self-consistent runs for 56 of the 58 of those that had both."}, "notes": ["The anisotropy field is 2K/M, the magnetic hardness is √(K/μ₀M²), and the bound on the energy product is for a coercivity as large as that field.", "With so heavy an element, second variation can be a third off a self-consistent result.", "The anisotropy is for 0 K, and includes the dipolar energy. We haven't tested the orbital moments against measurements.", "An element's sites are numbered as they come in the structure.", "The remaining notes are on the crystal's structure and ground state.", "r²SCAN puts the magnetic metals Cr, Fe and Co too low in energy beside many of their compounds, so one that has been made can seem unstable, most of all where that element is among its competing phases.", "r²SCAN can give a metal moments that are too large, or that the real one lacks, and can choose the wrong order."], "caution": "The crystal's structure or ground state is in some doubt; see the notes after the results.", "structure": {"cell": {"a": 2.637, "b": 4.12, "c": 4.448}, "sites": [["Co", "1a", 0, 0, 0], ["Co", "1b", 0, 0.5, 0.3201], ["Co", "1c", 0.5, 0, 0.4696], ["Pt", "1d", 0.5, 0.5, 0.8208]], "relaxed_in": "r²SCAN", "starting_structure": "a calculated one from the Alexandria database"}, "values": {"anisotropy_constant_MJ_per_m3": 2.07, "anisotropy_energy_meV_per_magnetic_atom": 0.21, "easy_axis": "b", "hard_axis": "a", "direction_is_clear_of_the_k_point_error": true, "anisotropy_field_T": 3.6, "magnetic_hardness_parameter": 1.1, "bound_on_the_energy_product_kJ_per_m3": 427, "spin_magnetisation_T": 1.47, "orbital_moments_μB": {"spins along b": {"Co1": 0.093, "Co2": 0.083, "Co3": 0.092, "Pt": 0.084}, "spins along c": {"Co1": 0.073, "Co2": 0.085, "Co3": 0.08, "Pt": 0.085}}}, "measured": ["Measured on Co3Pt (hexagonal, P63/mmc): magnetic anisotropy constant 2 MJ/m³.", "Measured on Co3Pt (phase not stated): magnetic anisotropy constant 2 MJ/m³ (chemically ordered).", "Measured on Co3Pt (hexagonal, P63/mmc): saturation magnetisation 1.382 T.", "Measured on Co3Pt (hexagonal, P63/mmc): saturation magnetisation 1.4 T.", "Measured on Co3Pt (hexagonal, P63/mmc): saturation magnetisation 1.38 T (298 K)."], "ground_state": {"method": "r²SCAN", "program": "dft", "energy_above_hull_meV_per_atom": 71, "magnetic_order": "ferromagnetic"}, "notes_on_the_results": {"notes": ["Spin–orbit coupling is added to the collinear state by second variation. In r²SCAN the spin moments within atomic spheres are Co1 2.08, Co2 2.03, Co3 2.03, Pt 0.41 μB. The magnetic atoms are taken to be those of Co1, Co2 and Co3.", "The easiest direction is b. Spins along c cost 0.208 meV per magnetic atom more, and along a, the hardest, 0.646. The barrier between the first two is K = 2.07 MJ/m³, to within about 0.30 from the k-points and how they are summed.", "In meV per magnetic atom, the energy along c less that along b is made of +0.223 from spin–orbit coupling in second variation with smearing, −0.019 from removing the smearing and +0.004 from the dipolar fields between the atoms (without a sample's shape). Half the change in each element's spin–orbit energy is Co +0.114, Pt +0.074. That splits what two elements cause together equally between them, and would add up to the first part if second order were exact.", "Orbital moments are means over a site's atoms, projected on orthogonalised (Löwdin) atomic orbitals, in second variation, and positive where parallel to the atom's spin.", "The dipolar part is summed over the spin density of the run without spin–orbit coupling. It leaves out each atom's field on itself, taking an atom to be all the points that lie nearest to it.", "In its projected form, r²SCAN sees the spin density only along the direction that is being tested, so a tilt of the spins away from that direction has no exchange field.", "The finest k-mesh has 23,814 points. The directions' energies are summed on it by tetrahedra, which have no smearing but converge more slowly with the k-mesh. The density, the spin and orbital moments and the elements' shares have a Gaussian smearing of 0.1 eV. The PAW data and the cutoff, of 627 eV, are the defaults of the DFT code.", "The remaining notes are on the crystal's structure and ground state.", "The crystal lies 71 meV per atom above another structure of this formula, one from the Materials Project in space group P6_3/mmc."]}, "run_times": {"this_property": ["r²SCAN single point (4 atoms, 882 k-points, spin-polarised): 63 s on 4 vCPUs (Intel Xeon).", "NumPy and SciPy, dipolar sum over the spin density: 3 s on 4 vCPUs (Intel Xeon).", "r²SCAN single point with force-theorem magnetic anisotropy, continued from the converged state, 2 runs (4 atoms, 882 k-points, spin-polarised): 8.8 min (7,056-point k-mesh for the non-self-consistent bands) and 22 min (23,814-point k-mesh for the non-self-consistent bands) on 4 vCPUs (Intel Xeon).", "Together these used 2.1 vCPU-hours."]}}